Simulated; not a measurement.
{"formula": "PbPdPaSe3", "space_group": "P2_1/m", "property": "effective masses", "method": {"name": "r²SCAN+rVV10 without spin–orbit coupling or phonons, as the bare bands' conductivity masses, averaged over each edge's carriers at 300 K", "program": "The DFT code and BoltzTraP2 26.3.1", "known_error": "We have no test on magnets or on bands as narrow as its holes', whose masses depend strongly on the functional, and whose real carriers often hop as small polarons."}, "notes": ["A carrier's mass is the harmonic mean over directions.", "The distance to the next band is the least at one k-point, among the states within 0.1 eV of the edge.", "The masses are averaged over magnetic domains.", "The moments are held in their order, which a real crystal may have lost at 300 K. Another order, even of nearly the same energy, can halve or double a heavy mass.", "In reality an actinide's 5f bands are much changed by spin–orbit coupling and by correlation, which are left out, so the figures for any edge that is made of them are only a rough guide.", "The remaining notes are on the crystal's structure and ground state.", "Few compounds of Pa have been made, so a missing competing phase is likelier than usual.", "A partly filled 5f shell has several states in r²SCAN, and a calculation can end in one that is up to 0.1 eV per atom above the lowest, with another gap and another ranking of the magnetic orders.", "r²SCAN puts the filled 5f levels of protactinium too high and the empty ones too low, so the real gap may be much wider than r²SCAN's.", "The ground state's band edges weren't searched for again with spin–orbit coupling, so its gap with that may be too wide. The ground state's two gaps alone don't show whether spin–orbit coupling has inverted the bands.", "With spin–orbit coupling a gap in r²SCAN+rVV10 is usually too narrow, unless the bands are inverted, so it needn't be nearer the real one than the gap without.", "r²SCAN+rVV10 can choose the wrong magnetic order, or give one to a crystal that really has none."], "caution": "Some of these results are doubtful; see the notes after them.", "values": {"electron_mass_mₑ": 1.4, "electron_masses_by_direction_mₑ": {"along a": 0.87, "along b": 1.4, "normal to the ab plane": 3.0}, "electron_mass_within_layers_mₑ": 1.6, "electron_density_of_states_mass_mₑ": 2.8, "effective_density_of_conduction_states_at_300_K_per_cm3": 1.2e+20, "distance_to_the_next_conduction_band_of_its_spin_eV": 0.03, "hole_mass_mₑ": 21, "hole_masses_by_direction_mₑ": {"at 19° from [101]": 12, "along b": 32, "at 4° from [10−1]": 37}, "hole_mass_within_layers_mₑ": 18, "hole_density_of_states_mass_mₑ": 12, "effective_density_of_valence_states_at_300_K_per_cm3": 1.1e+21, "distance_to_the_next_valence_band_of_its_spin_eV": 0.01}, "structure": {"cell": {"a": 7.755, "b": 4.155, "c": 9.95, "beta": 102.4}, "sites": [["Pb", "2e", 0.1982, 0.25, 0.3346], ["Pd", "2e", 0.0538, 0.25, 0.6066], ["Pa", "2e", 0.6863, 0.25, 0.1596], ["Se", "2e", 0.071, 0.25, 0.8639], ["Se", "2e", 0.5775, 0.25, 0.859], ["Se", "2e", 0.7255, 0.25, 0.4461]], "relaxed_in": "r²SCAN+rVV10", "starting_structure": "a calculated one from the Alexandria database"}, "ground_state": {"method": "r²SCAN+rVV10", "program": "dft", "energy_above_hull_meV_per_atom": 74, "magnetic_order": "antiferromagnetic"}, "notes_on_the_results": {"notes": ["Spin–orbit coupling, which is left out, takes much of r²SCAN+rVV10's gap, so the real masses may be far from these, and even several times lighter.", "The gap of these bands, 0.41 eV, is well under HSE06's, 1.48, so their edges may be other states than the real ones, or have other shapes.", "The magnetic cell is twice as large as the crystal's primitive cell. That folds the bands, so the next band can be the same one, brought from another wavevector.", "The remaining notes are on the crystal's structure and ground state.", "The ground state's moments on protactinium are the spins alone, without the orbital moments that spin–orbit coupling brings. The real moments on protactinium, and their order, may be quite different, or they may vanish.", "Against the structure on which the magnetic orders were first compared, the lowest one's relaxation strains the crystal by up to 2.6% and shifts atoms by up to 0.09 Å."]}, "run_times": {"this_property": ["r²SCAN+rVV10 single point with band energies, 7 runs (24 atoms, 150 k-points, spin-polarised): from 2.6 min (bands at 1 k-point) to 8.5 min (bands at 320 k-points) on 16 vCPUs (Intel Xeon), summing to 37 min.", "BoltzTraP2, band interpolation and Boltzmann transport (24 atoms, 18 bands, 626 irreducible k-points): 27 s on 4 vCPUs (Intel Xeon).", "Together these used 9.9 vCPU-hours."]}}